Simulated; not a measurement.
{"formula": "SrIn2Ge", "space_group": "P2_1/m", "property": "band gap", "method": {"name": "HSE06, without phonons or spin–orbit coupling", "program": "dft", "known_error": "In our tests HSE06 closed several narrow gaps, of up to 0.3 eV, and an optical one of 0.75 eV. A zero can also be false where the real crystal has a lower symmetry."}, "structure": {"cell": {"a": 4.888, "b": 4.824, "c": 9.774, "beta": 101.31}, "sites": [["Sr", "2e", 0.0786, 0.25, 0.2085], ["In", "2e", 0.5452, 0.25, 0.9319], ["In", "2e", 0.7365, 0.25, 0.502], ["Ge", "2e", 0.3055, 0.25, 0.6566]], "relaxed_in": "r²SCAN", "starting_structure": "a calculated one from the Alexandria database"}, "values": {"band_gap_eV": 0.0, "band_gap_with_spin_orbit_eV": null}, "ground_state": {"method": "r²SCAN", "program": "dft", "energy_above_hull_meV_per_atom": 107, "band_gap_eV": 0.0, "magnetic_order": "none"}, "notes_on_the_results": {"notes": ["HSE06 with spin–orbit coupling wasn't run, since so plain a metal would have no gap with it either."]}, "run_times": {"this_property": ["HSE06 single point with band energies (8 atoms, 72 k-points, bands at 10 k-points): 26 s on 16 vCPUs (AMD EPYC)."]}}